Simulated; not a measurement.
{"formula": "TaNi2P", "space_group": "Pnma", "property": "orbital make-up of the electronic states", "method": {"name": "r²SCAN, with Löwdin's projections of the states", "program": "our DFT code", "known_error": "In our tests on 61 crystals, our DFT code and VASP agreed within 0.05 eV on a centre and 1 point on a share nine times in ten, but another choice of orbitals often changes a share by 10 to 60% of itself, and typically moves a centre by 0.1 eV, or by 0.3 for an early metal's d and 0.7 for a metal's p."}, "notes": ["Our DFT code projects the states on free atoms' orbitals, made orthogonal by Löwdin's method, and our own script averages over energy, so counts and shares are approximate.", "A shell's centre is the mean energy of the middle 80% of its filled states, over all its element's atoms, and its marks are the means around their 10% and 90% points. Its count includes its share of the bonds, so a formally empty shell has one too.", "Energies are from the Fermi level, and states are counted down to −12 eV, or −17 for Ta 5d and P 3p. A shell may have gaps between its marks, so its centre is a mean and needn't be a level. Weight in a distant band can pull a mark far out, and the centre too.", "Densities of states are of both spins, and are converged to about 5%, except beside narrow peaks and in dips. Those at the Fermi level are averaged over about 0.1 eV, so beside a steep edge they take in its tail.", "The rest of the states lies in shells that aren't named, such as most elements' outer s, or in no orbital, as between the atoms. Most metals' empty p shells aren't projected on, so their neighbours' counts and shares take in part of that weight.", "These states are calculated without spin–orbit coupling, which would split Ta 5d."], "values": {"filled_shells": {"Ta 5d": {"electrons_per_atom": 4.2, "centre_eV": -3.69, "lower_mark_eV": -8.2, "upper_mark_eV": -0.8}, "Ni 3d": {"electrons_per_atom": 8.8, "centre_eV": -2.59, "lower_mark_eV": -4.5, "upper_mark_eV": -0.9}, "P 3p": {"electrons_per_atom": 3.8, "centre_eV": -6.06, "lower_mark_eV": -8.2, "upper_mark_eV": -2.2}}, "states_at_the_fermi_level_per_eV_per_atom": 0.19, "mean_states_per_eV_per_atom_in_ranges_from_the_fermi_level": {"−1.5 to 0 eV": 0.77, "−0.3 to 0 eV": 0.29, "0 to 0.3 eV": 0.24, "0 to 1.5 eV": 0.55}, "shares_at_the_fermi_level_percent": {"Ni 3d": 47, "Ta 5d": 39, "P 3p": 8, "the rest": 6}, "states_at_the_fermi_level_per_eV_per_atom_of_its_element": {"Ta 5d": 0.29, "Ni 3d": 0.17, "P 3p": 0.062}}, "structure": {"cell": {"a": 5.956, "b": 3.637, "c": 9.011}, "sites": [["Ta", "4c", 0.2445, 0.25, 0.181], ["Ni", "4c", 0.3342, 0.25, 0.4716], ["Ni", "4c", 0.4449, 0.25, 0.9044], ["P", "4c", 0.0729, 0.25, 0.8381]], "relaxed_in": "r²SCAN", "starting_structure": "a calculated one from the Alexandria database"}, "ground_state": {"method": "r²SCAN", "program": "our DFT code", "energy_above_hull_meV_per_atom": 11, "magnetic_order": "none"}, "notes_on_the_results": {"notes": ["Within 1.5 eV of the Fermi level the density of states, per eV and atom and averaged over about 0.1 eV, is highest (1.10) at −0.55 eV. It stays above half of that from −0.78 to −0.28 eV. Within 1.5 eV of the Fermi level it is lowest (0.17) at −0.05 eV."]}, "run_times": {"this_property": ["Our DFT code, r²SCAN single point with density of states (16 atoms, 240 k-points, 1,584-point k-mesh for the density of states): 39 s on 16 vCPUs (AMD EPYC)."]}}